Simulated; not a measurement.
{"formula": "LaRu2", "space_group": "Fd-3m", "property": "relaxed structure and ground state", "method": {"name": "PBE", "program": "dft", "in_general": "The crystal is relaxed with density functional theory in a plane-wave PAW code, using PBE, a GGA functional, with spin. DFT starts from a learned potential's guess (PET-MAD or PET-OMat) where that lies near the starting structure, and from the starting structure too where the guess goes far. A few collinear magnetic orders are tried wherever a moment survives, and the relaxation keeps the starting symmetry unless such an order lowers it. All this is at 0 K, for perfectly ordered crystals, without zero-point energy, spin–orbit coupling, a Hubbard U or long-range dispersion forces."}, "values": {"volume_Å3_per_atom": 19.11, "density_g_per_cm3": 9.88, "formation_energy_eV_per_atom": -0.088, "band_gap_eV": 0.0, "magnetic_order": "none"}, "structure": {"origin_choice": 2, "cell": {"a": 7.712}, "sites": [["La", "8a", 0.125, 0.125, 0.125], ["Ru", "16d", 0.5, 0.5, 0.5]], "relaxed_in": "PBE", "starting_structure": "a measured one from the Crystallography Open Database", "before_relaxation": {"space_group": "Fd-3m", "origin_choice": 2, "cell": {"a": 7.71}, "sites": [["La", "8a", 0.125, 0.125, 0.125], ["Ru", "16d", 0.5, 0.5, 0.5]]}}, "measured": ["Measured at an unlisted temperature: a = 7.710 Å (Dewees et al., Journal of the Less-Common Metals 86, L9, 1982; COD 1523459). The relaxed volume is 0.1% larger."], "notes_on_the_results": {"notes": ["Relaxed LaRu₂: space group Fd-3m, 6 atoms in the primitive cell, 19.11 Å³ per atom, 9.88 g/cm³", "Neighbours: La has 12 Ru at 3.20 Å and 4 La at 3.34 Å. Ru has 6 Ru at 2.73 Å and 6 La at 3.20 Å [icosahedron].", "Formation energy: −0.088 eV per atom, from double hcp La (space group P6_3/mmc) and hcp Ru (space group P6_3/mmc).", "Magnetism: no moments. No lower state came from starting with parallel or opposed spins.", "Band gap (PBE): none, so it is a metal. The density of states at the Fermi level, averaged over about 0.1 eV, is 1.30 per eV per atom."]}, "run_times": {"this_calculation": ["PBE single point, 17 runs: from 3 s (6 atoms, 7×7×7 k-mesh, light settings) to 25 s (12 atoms, 216 k-points, spin-polarised, light settings) on 4 vCPUs, summing to 2.4 min.", "PBE relaxation (6 atoms, 7×7×7 k-mesh, 4 steps): 4 s on 4 vCPUs (AMD EPYC).", "PBE single point with band energies (6 atoms, 7×7×7 k-mesh, bands at 72 k-points): 4 s on 4 vCPUs (AMD EPYC).", "Together these used 9.9 vCPU-minutes."]}}